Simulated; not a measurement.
{"formula": "C10H10Cu2O12", "space_group": "P2_1/c", "property": "electric field gradients and quadrupole couplings", "method": {"name": "r²SCAN+rVV10", "program": "dft", "known_error": "In our tests on 74 crystals, none a known magnet or with a U, 83 quadrupole couplings lay typically 10% from the measured ones, but small ones can be far off, and in four salts with nearly degenerate d orbitals Fe's Mössbauer splittings were mostly 1.6 to 3 times too large."}, "notes": ["The gradients are for atoms at rest. Vzz is the tensor's principal value of largest size. A coupling is the size of eQVzz/h, for the isotope's tabulated quadrupole moment Q (Stone, IAEA, INDC(NDS)-0833, 2021). A site's number counts its element's sites in the structure's order.", "The gradients are those of the magnetic state, whose order, uneven filling of the orbitals or slight distortion can give a site a gradient or an asymmetry that the structure's symmetry forbids. Where it makes a site's atoms differ, the largest is given. An NQR line leaves out the hyperfine field of that order, which would split it.", "Our tests had no ²H. Where water or a CH₃, NH₃ or NH₄ group turns, a measured coupling is an average, and can be far smaller.", "The remaining notes are on the crystal's structure and ground state.", "r²SCAN binds monovalent Cu in oxides too weakly against divalent Cu and the metal, by about 0.1 eV for each Cu atom in our test against measurement. So it makes Cu₂O unstable against CuO and Cu, though the real one is stable.", "Without a U, the gap in r²SCAN+rVV10 of a compound with moments on an open d shell can be several times too narrow.", "r²SCAN+rVV10 can choose the wrong magnetic order, or give one to a crystal that really has none."], "caution": "Some of these results are doubtful; see the notes after them.", "structure": {"cell": {"a": 5.084, "b": 16.351, "c": 8.766, "beta": 115.3}, "sites": [["Cu", "4e", 0.027, 0.1672, 0.3709], ["H", "4e", 0.0649, 0.093, 0.6334], ["H", "4e", -0.0274, 0.69, 0.8505], ["H", "4e", 0.3753, 0.0531, 0.5529], ["H", "4e", 0.3882, 0.602, 0.636], ["H", "4e", 0.4127, 0.613, 0.9839], ["C", "4e", 0.0612, 0.083, 0.0315], ["C", "4e", 0.1042, 0.1732, 0.0563], ["C", "4e", 0.2164, 0.5573, 0.5779], ["C", "4e", 0.2811, 0.0253, 0.1097], ["C", "4e", 0.4148, 0.5507, 0.2771], ["O", "4e", 0.1134, 0.2128, 0.9367], ["O", "4e", 0.0451, 0.6419, 0.926], ["O", "4e", 0.1044, 0.2074, 0.1865], ["O", "4e", 0.2365, 0.499, 0.1841], ["O", "4e", 0.3896, 0.0909, 0.47], ["O", "4e", 0.3571, 0.6257, 0.2839]], "relaxed_in": "r²SCAN+rVV10", "starting_structure": "a measured one from the Crystallography Open Database"}, "values": {"sites": {"Cu": {"Vzz_1e21_V_per_m2": 22.8, "asymmetry": 0.47, "Vzz_axis": "towards a neighbouring O", "isotope": "63Cu", "quadrupole_coupling_size_MHz": 121, "highest_NQR_line_MHz": 63.0}, "H1": {"Vzz_1e21_V_per_m2": 3.13, "asymmetry": 0.08, "isotope": "2H", "quadrupole_coupling_size_MHz": 0.216, "highest_NQR_line_MHz": 0.166}, "H2": {"Vzz_1e21_V_per_m2": 3.02, "asymmetry": 0.09, "isotope": "2H", "quadrupole_coupling_size_MHz": 0.209, "highest_NQR_line_MHz": 0.161}, "H3": {"Vzz_1e21_V_per_m2": 3.48, "asymmetry": 0.12, "isotope": "2H", "quadrupole_coupling_size_MHz": 0.241, "highest_NQR_line_MHz": 0.187}, "H4": {"Vzz_1e21_V_per_m2": 2.84, "asymmetry": 0.06, "isotope": "2H", "quadrupole_coupling_size_MHz": 0.196, "highest_NQR_line_MHz": 0.15}, "H5": {"Vzz_1e21_V_per_m2": 3.49, "asymmetry": 0.12, "isotope": "2H", "quadrupole_coupling_size_MHz": 0.241, "highest_NQR_line_MHz": 0.188}, "C1": {"Vzz_1e21_V_per_m2": 2.47, "asymmetry": 0.4}, "C2": {"Vzz_1e21_V_per_m2": 3.83, "asymmetry": 0.43}, "C3": {"Vzz_1e21_V_per_m2": 2.95, "asymmetry": 0.06}, "C4": {"Vzz_1e21_V_per_m2": 2.43, "asymmetry": 0.36}, "C5": {"Vzz_1e21_V_per_m2": 3.64, "asymmetry": 0.32}, "O1": {"Vzz_1e21_V_per_m2": -11.1, "asymmetry": 0.74, "isotope": "17O", "quadrupole_coupling_size_MHz": 6.87, "highest_NQR_line_MHz": 1.9}, "O2": {"Vzz_1e21_V_per_m2": -10.4, "asymmetry": 0.82, "isotope": "17O", "quadrupole_coupling_size_MHz": 6.45, "highest_NQR_line_MHz": 1.76}, "O3": {"Vzz_1e21_V_per_m2": 10.5, "asymmetry": 0.56, "isotope": "17O", "quadrupole_coupling_size_MHz": 6.52, "highest_NQR_line_MHz": 1.86}, "O4": {"Vzz_1e21_V_per_m2": -13.4, "asymmetry": 0.56, "isotope": "17O", "quadrupole_coupling_size_MHz": 8.27, "highest_NQR_line_MHz": 2.35}, "O5": {"Vzz_1e21_V_per_m2": -13.4, "asymmetry": 0.72, "isotope": "17O", "quadrupole_coupling_size_MHz": 8.27, "highest_NQR_line_MHz": 2.29}, "O6": {"Vzz_1e21_V_per_m2": 9.88, "asymmetry": 0.86, "isotope": "17O", "quadrupole_coupling_size_MHz": 6.12, "highest_NQR_line_MHz": 1.66}}}, "ground_state": {"method": "r²SCAN+rVV10", "program": "dft", "energy_above_hull_meV_per_atom": 126, "magnetic_order": "antiferromagnetic", "kind_of_order_is_decided_in_this_method": false}, "notes_on_the_results": {"notes": ["By Löwdin's projections, Cu's d orbitals hold 9.26 electrons, and dxy + dx²−y² − (dxz + dyz)/2 − dz² is +0.63, with z along the axis of Vzz. These counts move charge from anions to cations, so they compare only between sites with like neighbours, and to about 0.03 electron. A positive imbalance makes Vzz more positive, but uneven p orbitals, which aren't counted, often outweigh it.", "Where the asymmetry is near 1, Vzz's sign and axis say little.", "The remaining notes are on the crystal's structure and ground state.", "The magnetic order is undecided, since the lowest states are too close to rank with confidence."]}, "run_times": {"this_property": ["r²SCAN+rVV10 single point with electric field gradients (68 atoms, 72 k-points, spin-polarised): 3.6 min on 16 vCPUs (AMD EPYC).", "r²SCAN+rVV10 single point (68 atoms, 72 k-points, spin-polarised): 4.5 min on 16 vCPUs (AMD EPYC).", "Together these used 2.2 vCPU-hours."]}}